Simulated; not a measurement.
{"formula": "BP", "space_group": "F-43m", "property": "a dopant's or impurity's charge states, levels and formation energy", "of": {"defect": "interstitial Na"}, "series": ["Guests between the atoms in BP (F-43m)", "Na between the atoms in different crystals"], "results": {"r²SCAN": {"method": {"name": "r²SCAN supercell at one k-point, searched from several starting structures in PBEsol, corrected for its size, and set against HSE06's band edges, with the energies of the states that are stable or nearly so from a larger supercell of 128 atoms at four k-points", "program": "VASP 6.6.1 for the supercells and the alignment of the band edges, and our DFT code for the host's permittivities, gap in HSE06 and competing phases, with our own scripts for the search, the relaxations and the size correction", "known_error": "As it's run here, against 10 measured levels of interstitials (all in Si or Ge), this method was 0.08 eV off on average, or 7% of the gap (18% at worst), where guessing mid-gap is 27% off. Any that it didn't find in the gap (2) count as at its edge. That passed our mark. The tests of the method as it's run here weren't blind: the calculation, and our rules for which values count, were refined after results on those cases had been seen, though nothing was fitted to them. Formation energies were checked only for 8 interstitial 3d metals in Si, and were 0.43 eV (16%) from measured ones on average, and mostly too low.", "formation_energies": "They are VASP's, all raised by 0.04 eV, which is our DFT code's difference from it on single points at a charge of +1, each with its own elements. That is because VASP's PAW files here are lighter."}, "values": {"host_band_gap_in_HSE06_eV": 1.96, "stable_charges": [1, 0], "transition_levels": [{"charges": "+1/0", "rests_on": "a hydrogen-like model with r²SCAN's band mass", "above_valence_band_eV": 1.91, "below_conduction_band_eV": 0.06, "kind": "shallow donor"}], "formation_energy_with_fermi_level_at_valence_band_top_eV": {"+1": 4.62, "0": 6.53}, "formation_energy_with_fermi_level_in_mid_gap_eV": 5.61, "growth_for_these_energies": {"favours_the_defect": "most", "chemical_potentials_from_elements_at_0_K_eV": {"Na": -0.39}, "in_equilibrium_with": ["solid B₆P from the Materials Project", "solid Na₃P from the Materials Project"]}}, "bader_charges": {"method": "Bader's partition of r²SCAN's density in our DFT code, on VASP's structures and spins, in units of e. They are usually much smaller than formal charges.", "by_the_cell's_charge": {"+1": {"guest": 0.75, "nearest_neighbours": [{"element": "B", "count": 4, "mean_charge": 0.45, "in_the_perfect_crystal": 0.68}, {"element": "P", "count": 6, "mean_charge": -0.73, "in_the_perfect_crystal": -0.68}]}}}, "second_code": {"method": "Our DFT code repeated the stable states in r²SCAN as single points on VASP's structures and spins, with its own PAW files and its own energies of the elements. It then searched each for a lower electronic state, with the spin free and the atoms held. The structures, the band edges, any change in a larger supercell and any hydrogen-like estimate are taken from the first calculation, so those aren't checked.", "formation_energy_from_the_elements_in_mid_gap": {"VASP_eV": 5.17, "dft_eV": 5.21, "difference_as_percent": 0.8}, "search_by_charge": {"+1": "It found no state more than 0.05 eV lower."}}}, "HSE06": {"method": {"name": "HSE06 supercell at one k-point, with the atoms relaxed from where r²SCAN left them after a search in PBEsol, and corrected for its size, with r²SCAN's changes of energy in a larger supercell of 128 atoms at four k-points", "program": "Our DFT code, after the semilocal runs in VASP 6.6.1, with our own scripts for the search, the relaxations and the size correction", "known_error": "As it's run here, against 9 measured levels of interstitials (all in Si or Ge), this method was 0.13 eV off on average, or 12% of the gap (28% at worst), where guessing mid-gap is 26% off. Any that it didn't find in the gap (2) count as at its edge. That missed our pass mark, since it lacked over a fifth of the levels. It gave no value for 1 more. The tests of the method as it's run here weren't blind: the calculation, and our rules for which values count, were refined after results on those cases had been seen, though nothing was fitted to them."}, "values": {"host_band_gap_eV": 1.96, "stable_charges": [1, 0], "transition_levels": [{"charges": "+1/0", "rests_on": "a hydrogen-like model with r²SCAN's band mass", "above_valence_band_eV": 1.91, "below_conduction_band_eV": 0.06, "kind": "shallow donor"}]}}, "DD-RSH-CAM": {"method": {"name": "DD-RSH-CAM supercell at one k-point, with the atoms relaxed from where r²SCAN left them after a search in PBEsol, and corrected for its size, with r²SCAN's changes of energy in a larger supercell of 128 atoms at four k-points", "program": "Our DFT code, after the semilocal runs in VASP 6.6.1, with our own scripts for the search, the relaxations and the size correction", "known_error": "As it's run here, against 9 measured levels of interstitials (all in Si or Ge), this method was 0.23 eV off on average, or 20% of the gap (54% at worst), and mostly too high, where guessing mid-gap is 26% off. Any that it didn't find in the gap (2) count as at its edge. That missed our pass mark, since it lacked over a fifth of the levels. It gave no value for 1 more. The tests of the method as it's run here weren't blind: the calculation, and our rules for which values count, were refined after results on those cases had been seen, though nothing was fitted to them."}, "values": {"host_band_gap_eV": 1.95, "stable_charges": [1, 0], "transition_levels": [{"charges": "+1/0", "rests_on": "a hydrogen-like model with r²SCAN's band mass", "above_valence_band_eV": 1.9, "below_conduction_band_eV": 0.06, "kind": "shallow donor"}]}}}, "agreement": "The functionals r²SCAN, HSE06 and DD-RSH-CAM agree that this defect can turn positive (a donor level), and that it is stable at a charge of +1 and 0. A level counts here however deep it is, and needn't dope the crystal. The one level that can be compared is (+1/0): r²SCAN, HSE06 and DD-RSH-CAM make it shallow by the same hydrogen-like model, and differ by under 1% of the gap. These results aren't independent: the hybrids start from r²SCAN's structures and spins, or from each other's, and try no other charge, and r²SCAN takes HSE06's band edges.", "formation_energy_from_the_elements_in_mid_gap": {"about": "The guest comes from its element at 0 K, and any atom that it replaces returns to its own, so no compound limits their chemical potentials. The Fermi level is in the middle of HSE06's gap, and each method has its own lowest charge there. The elements have r²SCAN's structures and magnetic orders in each method, but for weak moments and moves worth under 0.05 eV, and any change that r²SCAN found in a larger supercell is added in each. Unless it's noted otherwise, the r²SCAN and rev-vdW-DF2 values are VASP's, shifted by our DFT code's difference from it on single points in r²SCAN. The HSE06 value comes from the same code and supercells as its levels, with no dispersion forces. The rev-vdW-DF2 value comes from single points in VASP on r²SCAN's structures and spins, at each charge within 0.5 eV of the lowest in r²SCAN. HSE06's and rev-vdW-DF2's formation energies haven't been checked against measurements.", "r²SCAN": {"program": "VASP, shifted towards our DFT code", "charge": 1, "energy_eV": 5.21}, "HSE06": {"program": "our DFT code", "charge": 1, "energy_eV": 5.37, "by_charge_with_fermi_level_at_valence_band_top_eV": {"+1": 4.39}}, "rev-vdW-DF2": {"program": "VASP, shifted towards our DFT code", "charge": 1, "energy_eV": 5.33}, "agreement": {"on_the_sign": "they agree", "spread_eV": 0.16, "spread_as_percent_of_the_mean_size": 3}}, "explaining_quantities": {"about": "These are for the first supercell, and the charges that came out stable, except those whose energy is only an estimate. Each functional relaxes from the last one's structure, and stops once it's predicted to gain under 8 meV more (16 in r²SCAN, after its first step), so distances may be a few hundredths of an Å off its own minimum, or still the last one's. One k-point can split bonds that should be equal, by as much as 6% for a soft centre in a narrow gap, and so a splitting of that size doesn't show a real distortion. A guest's move off its site may be false too. Orbitals are Kohn–Sham ones at the supercell's one k-point, which misses the band edges, and count from that functional's own valence-band top with no correction for the cell's charge, so they aren't transition levels. The nearest atoms needn't all be bonded.", "host_band_edges_on_r²SCAN's_structure_with_the_mean_potentials_aligned": {"r²SCAN": {"valence_band_top_eV": 0.0, "conduction_band_bottom_eV": 1.44}, "HSE06": {"valence_band_top_eV": -0.38, "conduction_band_bottom_eV": 1.58}}, "host_static_permittivity_in_r²SCAN_principal_values": [8.8, 8.8, 8.8], "r²SCAN": {"moments_and_shares": "within VASP's atomic spheres", "by_charge": {"+1": {"no_atom_moved_in_this_functional": true, "nearest_atoms_Å": {"B": [2.08, 2.08, 2.09, 2.09], "P": [2.37, 2.37, 2.37, 2.37, 2.37, 2.37]}, "largest_move_of_a_host_atom_Å": 0.13, "the_cell's_moment_μB": 0, "highest_filled_orbital": {"eV": -0.39, "percent_on_the_guest": 0}, "lowest_empty_orbital": {"eV": 1.91, "percent_on_the_guest": 1}}}}, "HSE06": {"moments_and_shares": "Hirshfeld's and Voronoi's, in our DFT code", "by_charge": {"+1": {"no_atom_moved_in_this_functional": true, "nearest_atoms_Å": {"B": [2.08, 2.08, 2.09, 2.09], "P": [2.37, 2.37, 2.37, 2.37, 2.37, 2.37]}, "largest_move_of_a_host_atom_Å": 0.13, "the_cell's_moment_μB": 0, "highest_filled_orbital": {"eV": -0.47, "percent_on_the_guest": 0}, "lowest_empty_orbital": {"eV": 2.45, "percent_on_the_guest": 1}}}}, "DD-RSH-CAM": {"moments_and_shares": "Hirshfeld's and Voronoi's, in our DFT code", "by_charge": {"+1": {"no_atom_moved_in_this_functional": true, "nearest_atoms_Å": {"B": [2.08, 2.08, 2.09, 2.09], "P": [2.37, 2.37, 2.37, 2.37, 2.37, 2.37]}, "largest_move_of_a_host_atom_Å": 0.13, "the_cell's_moment_μB": 0, "highest_filled_orbital": {"eV": -0.46, "percent_on_the_guest": 0}, "lowest_empty_orbital": {"eV": 2.43, "percent_on_the_guest": 1}}}}}, "structure": {"host": {"relaxed_in": "r²SCAN", "relaxed_by": "our DFT code", "cell": {"a": 4.536}, "sites": [["B", "4a", 0, 0, 0], ["P", "4c", 0.25, 0.25, 0.25]], "starting_structure": "a measured one from the Crystallography Open Database"}, "defect_in_r²SCAN": {"supercell_vectors_Å": [[-6.804, 0.0, 6.804], [0.0, 6.804, 6.804], [-6.804, 6.804, 0.0]], "the_16_nearest_atoms_from_the_guest_by_charge_Å": {"+1": [["B", -1.19, -1.2, 1.21], ["B", 1.2, 1.19, 1.21], ["B", -1.21, 1.21, -1.2], ["B", 1.21, -1.21, -1.2], ["P", -2.37, 0.01, 0.0], ["P", 2.37, -0.01, 0.0], ["P", 0.0, 0.0, -2.37], ["P", -0.01, 2.37, 0.0], ["P", 0.0, 0.0, 2.37], ["P", 0.01, -2.37, 0.0], ["B", 1.15, 1.14, -3.42], ["B", -1.14, -1.15, -3.42], ["B", -3.42, -1.14, -1.14], ["B", 1.14, 3.42, -1.14], ["B", -1.14, -3.43, -1.14], ["B", 3.43, 1.14, -1.14]]}}}, "notes": {"on all the methods": ["Charges from +1 to −1 were calculated, in a supercell of 54 atoms whose images lie 9.6 Å apart. There, at one mean-value k-point, away from Γ, VASP relaxed 20 defect structures with PBEsol, and then, with r²SCAN, the best at each charge that the defect held. A relaxation stops, often at its first step in the second functional, once it is predicted to gain under 4 meV more in the first or 8 meV in the second (16 after its first step), and that gain is counted. One that runs out of steps may have up to 50 meV left. The size correction (after Kumagai and Oba) uses a static permittivity of 8.8. Of the structures in PBEsol, 12 began from random places, at a charge of +1. Where PBEsol left other forms near the best there, the lowest few were relaxed in r²SCAN too. That stage found no clearly lower state that is counted.", "At a charge of +1, it has 4 B at 2.08 Å and 6 P at 2.37 Å.", "Only its likeliest places and some random ones were calculated, so a lower one may have been missed.", "A guest that takes a host atom's site, and leaves that atom between the others, can count as this defect too, but the search often misses such forms. The values aren't compared with those of the two as separate defects, which may cost less.", "Only the nearest neighbours are listed, so longer bonds may be left out.", "Every value leaves out spin–orbit coupling, which in r²SCAN hardly changes the host's gap.", "The host was relaxed with its symmetry kept. On a coarser k-mesh that both codes took, VASP's gap with the supercell's PAW files differs from our DFT code's in HSE06 by −0.009 eV (−0.5%), and in DD-RSH-CAM by +0.012 eV (+0.6%).", "DD-RSH-CAM's share of exact exchange comes from the electronic permittivity in r²SCAN, and wasn't made self-consistent. Fitted to the screening in the random-phase approximation on r²SCAN's bands, its inverse range is 1.42 Å⁻¹.", "The search can still miss a lower structure. In 91 settled defects of a random sample, twelve further random starting structures at each charge that they held lowered the least energy at some Fermi level by over 0.1 eV in 11, in r²SCAN's first supercell. The median of those falls was 0.4 eV (17% of the gap), and the largest 1.9 eV. Counting unstable charges too, 27 of 424 states fell by over 0.1 eV. This record's values include no such further random structures.", "To scale any error here, 0.1 eV is 5.1% of this crystal's gap in HSE06. The tests and other runs of ours that the methods' notes cite mostly used earlier builds of the programs."], "on r²SCAN": ["Aligned by the mean electrostatic potential, HSE06's valence-band top lies 0.38 eV below r²SCAN's, and its conduction-band bottom 0.14 eV above r²SCAN's, whose gap is 1.44 eV with the supercell's settings. Unless it is said below, a deep level stays put while those edges move, so its depth changes by that edge's shift.", "With r²SCAN, VASP also relaxed the states that are stable or nearly so in a larger supercell, of 128 atoms whose images lie 12.8 Å apart, and corrected them likewise. That changed their energies by −0.09 eV at +1. In that cell they and the perfect crystal were last relaxed with four k-points in place of one, which by itself changed their energies by up to 0.01 eV. The results include those changes, while the structures are the first cell's. Any other charge takes the change of the nearest one that was repeated. Counting from the valence-band top, the first cell alone gave (+1/0) shallow, about 0.055 eV from the conduction-band bottom by a hydrogen-like model.", "The level (+1/0) is shallow: no deeper state of its electron was found by a search that began in PBEsol, and a hydrogen-like model with a calculated band mass of 0.31 free-electron masses binds it by roughly 0.055 eV.", "From its element at 0 K, whatever else that would form, it costs 0.39 eV less.", "The chemical potentials rest on energies at 0 K in r²SCAN, by our DFT code, of the elements, the host and any competing phases, each relaxed within its symmetry and searched for lower magnetic states in small cells. Those phases were picked from lists of known and predicted crystals by earlier calculations and learned potentials' estimates, so one may have been missed. Unmeasured cells that seem to be only the host with a little of the guest weren't counted."], "on HSE06": ["Our DFT code then relaxed the perfect cell and two of the defect's structures in HSE06, on the same lattice. The perfect cell's atoms hardly moved. The valence-band top is the perfect cell's highest level, moved by HSE06's step from its k-point to the true top, and the gap of 2.0 eV is HSE06's by our DFT code.", "At each structure's end our DFT code searched for a lower electronic state, with the net spin free. The atoms were held in that search, so it can miss a state that is lower only once they have moved. For the states that count it found none more than 0.03 eV lower.", "With r²SCAN, VASP also relaxed the states that are stable or nearly so in a larger supercell, of 128 atoms whose images lie 12.8 Å apart, and corrected them likewise. That changed their energies by −0.09 eV at +1. In that cell they and the perfect crystal were last relaxed with four k-points in place of one, which by itself changed their energies by up to 0.01 eV. HSE06 wasn't run in that cell, and its energies at those charges are given the same changes. Any other charge takes the change of the nearest one that was repeated.", "As the Fermi level rises through the gap, the defect's charge goes from +1 to 0. (+1/0) is shallow: no deeper state of its electron was found, and a hydrogen-like model with a calculated band mass of 0.31 free-electron masses binds it by roughly 0.055 eV. No negative state was found to be stable in the gap.", "Counting from the valence-band top, the study from r²SCAN's energies, in the same gap, has (+1/0) shallow, about 0.055 eV from the conduction-band bottom by a hydrogen-like model.", "In HSE06 some of the charge is in a band at a charge of 0, so that state is left out.", "The defect's own relaxation in HSE06 gained 0.00 eV at +1.", "These further numbers aren't settled. A state at a charge of 0 isn't counted, since some of the charge is in a band. If it is counted, then by HSE06's own states, at +1 and 0, (+1/0) lies 0.10 eV inside the conduction band. The energy of so spread an electron depends on the cell. At its one k-point, the perfect crystal's lowest empty level lies 0.60 eV above the conduction-band bottom, and the electron gains up to 0.21 eV by exchange with itself.", "A shallow level's depth isn't the hybrid's own, since the model takes the mass and permittivity that the study in r²SCAN used."], "on DD-RSH-CAM": ["Our DFT code then relaxed the perfect cell and two of the defect's structures in DD-RSH-CAM, on the same lattice. The perfect cell's atoms hardly moved. The valence-band top is the perfect cell's highest level, moved by DD-RSH-CAM's step from its k-point to the true top, and the gap of 2.0 eV is DD-RSH-CAM's by our DFT code. DD-RSH-CAM's share of exact exchange falls from 100% at short range to 11% at long range, which is the inverse of the crystal's electronic permittivity, and is half way between at 0.3 Å.", "At each structure's end our DFT code searched for a lower electronic state, with the net spin free. The atoms were held in that search, so it can miss a state that is lower only once they have moved. For the states that count it found none more than 0.03 eV lower.", "With r²SCAN, VASP also relaxed the states that are stable or nearly so in a larger supercell, of 128 atoms whose images lie 12.8 Å apart, and corrected them likewise. That changed their energies by −0.09 eV at +1. In that cell they and the perfect crystal were last relaxed with four k-points in place of one, which by itself changed their energies by up to 0.01 eV. DD-RSH-CAM wasn't run in that cell, and its energies at those charges are given the same changes. Any other charge takes the change of the nearest one that was repeated.", "As the Fermi level rises through the gap, the defect's charge goes from +1 to 0. (+1/0) is shallow: no deeper state of its electron was found, and a hydrogen-like model with a calculated band mass of 0.31 free-electron masses binds it by roughly 0.055 eV. No negative state was found to be stable in the gap.", "Counting from the valence-band top, the study from r²SCAN's energies, in HSE06's gap of 2.0 eV, has (+1/0) shallow, about 0.055 eV from the conduction-band bottom by a hydrogen-like model.", "In DD-RSH-CAM some of the charge is in a band at a charge of 0, so that state is left out.", "The defect's own relaxation in DD-RSH-CAM gained 0.00 eV at +1.", "These further numbers aren't settled. A state at a charge of 0 isn't counted, since some of the charge is in a band. If it is counted, then by DD-RSH-CAM's own states, at +1 and 0, (+1/0) lies 0.02 eV inside the conduction band. The energy of so spread an electron depends on the cell. At its one k-point, the perfect crystal's lowest empty level lies 0.59 eV above the conduction-band bottom, and the electron gains up to 0.25 eV by exchange with itself.", "A shallow level's depth isn't the hybrid's own, since the model takes the mass and permittivity that the study in r²SCAN used."]}, "run_times": ["HSE06 single point, with a search for lower states, in our DFT code (54 atoms): 9 s on one H200.", "HSE06 relaxation, with a search for lower states, in our DFT code (54 atoms): 11 s on one H200.", "HSE06 band edges of the host in our DFT code (2 atoms): 4 s on 16 vCPUs (AMD EPYC).", "HSE06 relaxation, with a search for lower states, in our DFT code, 2 runs (55 atoms): 61 to 72 s each on 8 vCPUs (AMD EPYC).", "DD-RSH-CAM single point, with a search for lower states, in our DFT code (54 atoms): 12 s on one H200.", "DD-RSH-CAM relaxation, with a search for lower states, in our DFT code (54 atoms): 9 s on one H200.", "DD-RSH-CAM band edges of the host in our DFT code (2 atoms): 5 s on 16 vCPUs (AMD EPYC).", "DD-RSH-CAM relaxation, with a search for lower states, in our DFT code, 2 runs (55 atoms): 67 to 81 s each on 8 vCPUs (AMD EPYC).", "HSE06 single point of a reference in our DFT code (1 atoms): 14 s on 8 vCPUs (AMD EPYC).", "r²SCAN single point, with a search for lower states, in our DFT code, 2 runs (54 to 55 atoms): 19 to 20 s each on 8 vCPUs (AMD EPYC).", "r²SCAN single point of a reference in our DFT code (1 atoms): 6 s on 8 vCPUs (AMD EPYC)."]}